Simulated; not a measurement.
{"formula": "CsCrO3F", "space_group": "Cc", "property": "spin–orbit splittings at the band edges", "method": {"name": "r²SCAN with spin–orbit coupling", "program": "dft", "known_error": "In our tests on 11 semiconductors with no atom heavier than tellurium, r²SCAN's split-off energies were typically 5% under the measured ones (in Carrier and Wei, arXiv:cond-mat/0403409), while its gaps are usually too narrow, and its spin splittings have had only one test against measurement (Sakano et al., arXiv:1205.3005)."}, "notes": ["The bands, and so the gap, were made self-consistent with spin–orbit coupling, with no atom moved.", "The remaining notes are on the crystal's structure and ground state.", "In a chromate or an alkali metal's vanadate, the gap in r²SCAN can be too wide, as four were by 15 to 23% in our tests."], "caution": "The crystal's structure or ground state is in some doubt; see the notes after the results.", "structure": {"cell": {"a": 8.13, "b": 7.956, "c": 8.242, "beta": 118.37}, "sites": [["Cs", "4a", 0, 0.1398, 0], ["Cr", "4a", 0.0137, 0.3455, 0.5033], ["O", "4a", 0.0993, 0.2249, 0.4064], ["O", "4a", 0.1725, 0.4665, 0.6479], ["O", "4a", 0.4233, 0.2657, 0.1024], ["F", "4a", 0.3375, 0.0285, 0.8351]], "relaxed_in": "r²SCAN", "starting_structure": "a calculated one from the Materials Project"}, "values": {"r²SCAN_gap_without_the_coupling_eV": 3.18, "r²SCAN_gap_with_the_coupling_eV": 3.18, "valence_top_at": "Γ", "conduction_bottom_at": "Γ", "valence_spin_splitting_meV": 0, "valence_spin_splitting_coefficient_α_eV_Å": "under 0.05", "conduction_spin_splitting_meV": 0, "conduction_spin_splitting_coefficient_α_eV_Å": "under 0.05"}, "ground_state": {"method": "r²SCAN", "program": "dft", "energy_above_hull_meV_per_atom": 0, "magnetic_order": "none"}, "notes_on_the_results": {"notes": ["Without the coupling, neither edge is a threefold level that lies clear of the other bands, so no split-off energy is given.", "Spins at the valence edge: the band's two branches lie within 1 meV of each other. Near Γ they have no splitting that is linear in k, or one with a coefficient under 0.05 eV Å. The fit gives about 0.012, which is too small to be resolved here.", "Spins at the conduction edge: the band's two branches lie within 1 meV of each other. Near Γ they have no splitting that is linear in k, or one with a coefficient under 0.05 eV Å. The fit gives about 0.015, which is too small to be resolved here.", "The remaining notes are on the crystal's structure and ground state.", "The crystal's relaxation moved far from the starting structure."]}, "run_times": {"this_property": ["r²SCAN+SOC single point with band energies (12 atoms, 36 k-points, with a search for the band edges over many further k-points): 21 s on 16 vCPUs (AMD EPYC)."]}}